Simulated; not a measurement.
{"formula": "Hf2RuPdBi2", "space_group": "I-42d", "property": "point defect", "of": {"defect": "Ru vacancy"}, "method": {"name": "DD-RSH-CAM supercell at one k-point, with the atoms held where r²SCAN left them after a search in PBEsol, and corrected for its size", "program": "VASP 6.6.1, with our DFT code for the band gap and the permittivities, and pydefect 0.10.1 for the correction"}, "notes": ["Charges from +2 to −2 were calculated, in a supercell of 60 atoms whose images lie 12.0 Å apart. There, at one mean-value k-point, away from Γ, VASP relaxed nine defect structures with PBEsol, and then, with r²SCAN, the best at each charge that the defect held. A relaxation stops, often at its first step in the second functional, once it is predicted to gain under 4 meV more in the first or 8 meV in the second, and that gain is counted. One that runs out of steps may have up to 50 meV left. The size correction (after Kumagai and Oba) uses a static permittivity of 25 to 26 by axis, from our DFT code's perturbation theory with r²SCAN. That functional gives this crystal a direct gap of only 0.34 eV, so the permittivity is a rough one, from a coarse k-mesh that avoids the points of high symmetry.", "This method can miss carriers that trap themselves on low-spin Co in its oxides, so it may miss one on Pd and Ru here, and a shallow level may in truth be deep.", "A shallow level's depth isn't the hybrid's own, since the model takes its mass and permittivity from the study in r²SCAN.", "The remaining notes are on the crystal's structure and ground state.", "Without spin–orbit coupling, the gap in r²SCAN of a compound of Pb, Bi or Po can be far wider than the real one, as it is in PbTe and Bi₂Te₃."], "caution": "Some of these results are doubtful; see the notes after them.", "structure": {"cell": {"a": 6.424, "c": 12.797}, "sites": [["Hf", "8d", 0.2403, 0.25, 0.125], ["Ru", "4a", 0, 0, 0], ["Pd", "4b", 0, 0, 0.5], ["Bi", "8d", 0.7517, 0.25, 0.125]], "relaxed_in": "r²SCAN", "starting_structure": "a calculated one from the Open Quantum Materials Database"}, "values": {"host_band_gap_eV": 0.57, "stable_charges": [2, 1, 0], "transition_levels": [{"charges": "+2/+1", "above_valence_band_eV": 0.56, "below_conduction_band_eV": 0.01, "kind": "shallow donor"}, {"charges": "+1/0", "above_valence_band_eV": 0.57, "below_conduction_band_eV": 0.0, "kind": "shallow donor"}]}, "ground_state": {"method": "r²SCAN", "program": "our DFT code", "energy_above_hull_meV_per_atom": 31, "magnetic_order": "none"}, "notes_on_the_results": {"notes": ["Those differ slightly, which adds to the error of any difference between the runs, and can by itself fail a check.", "VASP then ran DD-RSH-CAM on two of the defect's structures and on the perfect cell, with the atoms held. Those are the states that were stable in r²SCAN or might become so, and the hybrid hasn't tested any other charge. The valence-band top is the perfect cell's highest level, moved by r²SCAN's step from its k-point to the true top, and the gap of 0.6 eV is DD-RSH-CAM's by our DFT code. These values leave out spin–orbit coupling, which widens the ground state's gap by 0.03 eV. DD-RSH-CAM's share of exact exchange falls from 100% at short range to 5% at long range, which is the inverse of the crystal's electronic permittivity, and is half way between at 0.4 Å. Where a band edge is made of d levels whose shell isn't full, DD-RSH-CAM's gap can be far too wide: by 1 to 3 eV in the monoxides from MnO to NiO (Liu et al., 2020, J. Phys.: Condens. Matter 32, 015502). In our tests it is 0.7 eV too wide in TiO₂, whose shell is empty, and in LiCoO₂, whose cobalt has no moment, it is 6.5 eV where HSE06 gives 4.2.", "As the Fermi level rises through the gap, the defect's charge goes from +2 to +1, then 0. (+2/+1) is shallow: no deeper state of its electron was found, and a hydrogen-like model with a calculated band mass of 0.17 free-electron masses binds it by roughly 0.015 eV. (+1/0) is shallow: no deeper state of its electron was found, and a hydrogen-like model with a calculated band mass of 0.17 free-electron masses binds it by under 0.01 eV. No negative state was found to be stable in the gap.", "Counting from the valence-band top, the study from r²SCAN's energies, in HSE06's gap of 0.6 eV, has (+2/+1) shallow, about 0.015 eV from the conduction-band bottom by a hydrogen-like model; (+1/0) shallow, under 0.01 eV from the conduction-band bottom by a hydrogen-like model.", "At a charge of +2, its 4 nearest Hf (at first 2.74 Å away) move about 0.05 Å outwards, and its 4 nearest Bi (at first 2.77 Å away) move about 0.15 Å inwards.", "In DD-RSH-CAM some of the charge is in a band at a charge of +1, so that state is left out.", "These further numbers aren't settled. A state at a charge of +1 isn't counted, since some of the charge is in a band. If it is counted, then by DD-RSH-CAM's own states, at +2 and +1, (+2/+1) lies 0.04 eV below the conduction-band bottom. The energy of so spread an electron depends on the cell. At its one k-point, the perfect crystal's lowest empty level lies 0.30 eV above the conduction-band bottom, and the electron gains up to 0.08 eV by exchange with itself."], "on_the_method": {"known_error": "This sort of defect wasn't checked systematically, but donors' levels deeper than 0.1 eV were 0.4 eV from measured ones on average, and anion vacancies' 0.2 eV."}}, "run_times": {"this_property": ["Our DFT code, r²SCAN DFPT permittivity and Born charges with their ground state (12 atoms, 147 k-points, further k-points of its own for the field's response): 1.9 min on 16 vCPUs (Intel Xeon).", "Our DFT code, RPA@r²SCAN dielectric matrix at one q-point with its ground state (12 atoms, 4 k-points, 1,101 empty bands, 150 eV screening cutoff): 63 s on 16 vCPUs (Intel Xeon).", "Our DFT code, DD-RSH-CAM single point (12 atoms, 75 k-points): 88 s on 16 vCPUs (AMD EPYC).", "Our DFT code, DD-RSH-CAM's screened stand-in single point with band energies (12 atoms, 75 k-points, bands at 2 k-points): 5.5 min on 16 vCPUs (Intel Xeon).", "Our DFT code, r²SCAN single point (12 atoms, 32 k-points): 10 s on 4 vCPUs (AMD EPYC).", "Our DFT code, HSE06 single point with band energies (12 atoms, 75 k-points, bands at 2 k-points): 2.3 min on 16 vCPUs (AMD EPYC).", "Our DFT code, r²SCAN single point with band energies (12 atoms, 75 k-points, bands at 4 k-points): 17 s on 4 vCPUs (AMD EPYC).", "Our DFT code, r²SCAN DFPT permittivity and Born charges with their ground state (12 atoms, 32 k-points): 19 min on 4 vCPUs (AMD EPYC).", "Our DFT code, r²SCAN DFPT Γ-point phonons with their ground state (12 atoms, 32 k-points): 15 min on 16 vCPUs (AMD EPYC).", "pydefect, finite-size charge corrections, 10 runs: 2 s each on 4 vCPUs, summing to 20 s.", "Its runs, timed or not, include those on the perfect crystal, and the semilocal search for the defect's structures."]}}